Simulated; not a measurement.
{"property": "core-level binding energies and their shifts (XPS)", "surface": "hydroxylated monoclinic HfO₂(-111), with 2.3 terminal OH and 2.3 bridging OH per nm²", "species": "What this step leaves on the surface.", "step": "First ligand exchange, on hydroxylated monoclinic HfO₂(-111), with 2.3 terminal OH and 2.3 bridging OH per nm²: AlMe₃ monomer binds at O–H and loses Me as CH₄", "equation": "O–H* + AlMe₃ → O–AlMe₂* + CH₄", "notation": "A star marks what is bound to the surface. Me is methyl. AlMe₃ arrives as a monomer. Such compounds can form dimers or chains, and the energies leave out what it takes to part those.", "molecules": ["AlMe₃, trimethylaluminium (TMA)", "CH₄, methane"], "structure_from": "r²SCAN+rVV10 in our DFT code relaxed it, after a search with a learned potential. In that functional the step's energy is -3.37 eV, where a negative one is downhill. That doesn't show that the step occurs, and the product may have lower forms.", "series": ["Core levels after a step on several surfaces: AlMe₃ monomer binds at X–H and loses Me as CH₄, changing the surface", "Core levels after a step on hydroxylated monoclinic HfO₂(-111), with 2.3 terminal OH and 2.3 bridging OH per nm²: MMe₃ binds at O–H and loses Me as CH₄, changing the central atom M", "Core levels after a step on hydroxylated monoclinic HfO₂(-111), with 2.3 terminal OH and 2.3 bridging OH per nm²: AlL₃ binds at O–H and loses L as HL, changing the ligand L", "Core levels after a step on hydroxylated monoclinic HfO₂(-111), with 2.3 terminal OH and 2.3 bridging OH per nm²: a precursor of Al binds at O–H and loses Me as CH₄, changing the rest of the precursor", "Core levels after a step on hydroxylated monoclinic HfO₂(-111), with 2.3 terminal OH and 2.3 bridging OH per nm²: AlMe₃ monomer loses one Me after another, the first as it arrives from the gas, changing the number of ligands already lost"], "slab": "The slab was cut from the bulk crystal, with 3 trilayers, of which the lowest is held. Water was split on it, at places that were sought with the learned potential PET-MAD and ranked in r²SCAN+rVV10. Its back has the same ending, which is held too. Here its cell has 78 O, 36 Hf, 17 H, Al and 2 C in all, on 1.31 nm², which makes 0.76 of the added species per nm². A terminal OH can lean over to bridge two Hf at almost no change of energy, so an adsorbate can move it. On the like face of ZrO₂ every OH is bridging.", "definition": "A binding energy is the energy that takes one electron out of that atom's core shell, with the other electrons relaxed and the nuclei held, as in the main line of an X-ray photoelectron spectrum (XPS). It counts from the clean face's vacuum level, with the substrate's own lines held where they are on the clean face, as spectra are aligned in practice. A measured spectrum counts from the sample's Fermi level, and so lies several eV lower, so it's the distances between the lines here, the substrate's included, that compare with one. A shift is this line less the other, so that a positive one is a higher binding energy. Its initial-state part is the change in the depth of the shell's Kohn–Sham level without a hole, and its final-state part is the rest, which is negative where the hole is better screened. Satellites, multiplets and vibrations are left out.", "method": "Plane-wave PAW DFT in VASP 6.6.1, in r²SCAN, HSE06 and PBEsol, all on that one structure, with a cutoff of 450 eV, real-space projectors, Gaussian smearing of 0.05 eV, the Γ point, and the Coulomb kernel cut off across the vacuum. The PAW files are O, Hf_sv_GW, H, Al_GW and C. Each energy is the difference of two self-consistent total energies, with and without the hole (ΔSCF). The hole is spherical and has no spin, and the rest of the core is frozen. The runs have no spin. The electron leaves the slab. Our own classical correction turns the thin slab, with a hole in every cell, into a thick solid with one hole. It treats the hole as a charge in a layered dielectric (after Komsa and Pasquarello, Phys. Rev. Lett. 110, 095505, 2013), whose permittivity is the slab's own answer to a field in r²SCAN. With a hole the bands' fillings are held, with few or no empty bands, so VASP's warnings of too few bands and of their order are expected. The energy is minimised until a step gains under 3 meV, or for at most 16 steps (twice, if those still gain over 30), in PBEsol from the ground state's orbitals, and then in each other functional from the last one's. That aims at the state which grows out of the ground state, though where the hole pulls an empty level down, electrons can drift into it. Charges are Bader's, from critic2, and count the hole's own. They're only a rough guide to a shift, since a hole makes its atom's basin swell, and the border between two atoms of one element moves easily. So a species' gain of Bader electrons overstates what the hole draws from the slab, most of all where its atom is bonded to the surface. A bond here is a distance within about 0.4 Å of the sum of two covalent radii. For H that is 0.3 Å, so a line's fragment may be named without an H that bridges to the surface.", "scale": "The calculation gives only differences, so each functional is made to match one measured line of each element, which no shift depends on: Al 2p3/2 at 72.7 eV from the Fermi level in aluminium (as given by Preobrajenski et al., 2021), with HSE06 made to match r²SCAN on AlCl3 gas instead; C 1s at 290.84 eV in CH4 gas (as given by Wang and Chong, 2025); O 1s at 539.9 eV in H2O gas (as given by Ozaki et al., 2016); Hf 4f7/2 at 14.2 eV from the Fermi level in hafnium (as given by the X-Ray Data Booklet), with HSE06 made to match r²SCAN on HfCl4 gas instead. ", "known_errors": "Our lab check was on OH, water and small molecules on oxides, half of them on TiO₂. r²SCAN missed 14 measured shifts between two lines of one element in one sample by 0.30 eV on average, or 11% of their mean size (HSE06 by 0.31 eV and PBEsol by 0.29 eV), and by 1.1 at most, and had the right sign in 14 of the 14 of 0.2 eV or more. It missed 4 distances between lines of unlike elements by 0.34 eV on average, or 0.16% (HSE06 by 0.26 eV and PBEsol by 0.53 eV), and by 0.5 at most. That met our own marks. It had no case like this one, with such a species on this sort of substrate, so these values' errors may be larger. A transition metal's own line in a compound is less sure: r²SCAN missed 6 measured shifts of Ti, Cr, Fe and Co between gases by 0.45 eV on average, or 18% (HSE06 by 0.30 eV). The scale of Al and Hf is set in a metallic crystal, and carries over to other materials less well. On such scales r²SCAN's binding energies of gases were off from measurements by -0.1 to +0.1 eV for Sn, -1.2 to -0.3 eV for Ti, -1.1 to -0.3 eV for Cr, +0.3 to +0.4 eV for Fe and +0.2 to +0.9 eV for Co (at most 0.3%), and no other element was tested. A distance between such a line and another element's has that error too, and shifts between like compounds should be surer. On the molecules by which we chose the PAW files, r²SCAN's shifts differed on average from those of all-electron PySCF, whose whole core relaxes, by 0.15 eV for Al (6%; 6 molecules; 0.09 eV in the final-state part alone), 0.05 eV for C (1%; 10 molecules; 0.03 eV in the final-state part alone), 0.03 eV for O (2%; 8 molecules; 0.05 eV in the final-state part alone) and 0.04 eV for Hf (2%; 3 molecules; 0.25 eV in the final-state part alone). In tests on a few insulators and semiconductors, a line moved by 0.03 eV on average and 0.16 at most with the holes twice as far apart, at the same coverage (21 holes, in PBEsol); by 0.03 eV on average and 0.10 at most with a thicker slab (9 holes, in PBEsol); by 0.01 eV on average and 0.08 at most with a finer k-mesh (15 holes, in PBEsol); by 0.03 eV on average and 0.13 at most with a cutoff of 600 eV and exact projectors (9 holes, in r²SCAN). Between our thin slabs of one compound, the distance of the substrate's own lines from each other varies by up to about 0.4 eV (0.7 in SrTiO₃). No shift of a surface species from a free molecule was checked against measurements, and such a one also has the error of the face's vacuum level. The lines are for this coverage, and include the field of the species in the other cells. In three PBEsol tests outside metals, a quarter of the coverage moved a line by 0.14 to 0.37 eV, or 14 to 27% of the species' change to the vacuum level. A line also depends on its structure: bonds 0.02 Å shorter moved one molecule's Hf 4f by 0.22 eV.", "substrate": {"about": "Its own lines are of a hole on one atom near the clean slab's middle, which is only 5 Å under its outermost atoms, moved by their initial-state shifts to the mean of that element's atoms there.", "binding_energy_eV": {"Hf 4f7/2": {"r²SCAN": 21.33, "HSE06": 21.31, "PBEsol": 20.97}, "O 1s": {"r²SCAN": 535.2, "HSE06": 535.2, "PBEsol": 535.35}}, "standard_deviation_of_those_atoms'_levels_in_r²SCAN_eV": {"Hf": 0.05, "O": 0.21}, "electronic_permittivity_in_the_slab's_middle_in_r²SCAN": 4.5, "change_of_the_vacuum_level_from_the_clean_face's_in_r²SCAN_eV": 0.03}, "lines": [{"line": "Al 2p3/2", "atom": "Al1", "which_is": "Al in C2H6Al, bonded to 2 C, and to 2 O of the surface", "atoms_like_it_with_itself": 1, "bond_lengths_ang": {"C": [1.95, 2.02], "surface O": [1.77, 1.85]}, "height_over_the_clean_face's_outermost_heavy_atom_ang": 0.7, "binding_energy_eV": {"r²SCAN": 78.08, "HSE06": 78.04, "PBEsol": 77.96}, "shifts": [{"from": "free AlMe3's Al bonded to 3 C", "eV": {"r²SCAN": -1.26, "HSE06": -1.26, "PBEsol": -1.35}, "initial-state_part_in_r²SCAN_eV": 0.01, "final-state_part_in_r²SCAN_eV": -1.27}], "in_r²SCAN": {"bader_charge_without_and_with_the_hole_e": [2.38, 2.61], "species'_gain_of_bader_electrons_with_the_hole": 0.28, "correction_for_the_hole's_images_already_included_eV": 2.67}}, {"line": "C 1s", "atom": "C2", "which_is": "C in C2H6Al, bonded to 3 H and Al, and to Hf of the surface", "atoms_like_it_with_itself": 1, "bond_lengths_ang": {"H": [1.09, 1.1, 1.1], "Al": [2.02], "surface Hf": [2.85]}, "height_over_the_clean_face's_outermost_heavy_atom_ang": 1.2, "binding_energy_eV": {"r²SCAN": 288.67, "HSE06": 288.72, "PBEsol": 288.72}, "shifts": [{"from": "free AlMe3's C bonded to 3 H and Al", "eV": {"r²SCAN": -0.79, "HSE06": -0.76, "PBEsol": -0.83}, "initial-state_part_in_r²SCAN_eV": 0.51, "final-state_part_in_r²SCAN_eV": -1.3}], "in_r²SCAN": {"bader_charge_without_and_with_the_hole_e": [-0.73, -1.34], "species'_gain_of_bader_electrons_with_the_hole": 0.15, "correction_for_the_hole's_images_already_included_eV": 2.71}}, {"line": "C 1s", "atom": "C3", "which_is": "C in C2H6Al, bonded to 3 H and Al", "atoms_like_it_with_itself": 1, "bond_lengths_ang": {"H": [1.09, 1.09, 1.1], "Al": [1.95]}, "height_over_the_clean_face's_outermost_heavy_atom_ang": 2.2, "binding_energy_eV": {"r²SCAN": 288.36, "HSE06": 288.41, "PBEsol": 288.44}, "shifts": [{"from": "free AlMe3's C bonded to 3 H and Al", "eV": {"r²SCAN": -1.1, "HSE06": -1.07, "PBEsol": -1.1}, "initial-state_part_in_r²SCAN_eV": -0.21, "final-state_part_in_r²SCAN_eV": -0.89}], "in_r²SCAN": {"bader_charge_without_and_with_the_hole_e": [-0.69, -1.35], "species'_gain_of_bader_electrons_with_the_hole": 0.11, "correction_for_the_hole's_images_already_included_eV": 2.92}}, {"line": "O 1s", "atom": "O4", "which_is": "surface O bonded to H and Hf, and to Al of the species", "atoms_like_it_with_itself": 1, "bond_lengths_ang": {"H": [0.96], "Hf": [2.17], "species Al": [1.85]}, "height_over_the_clean_face's_outermost_heavy_atom_ang": 0.1, "binding_energy_eV": {"r²SCAN": 537.28, "HSE06": 537.26, "PBEsol": 537.24}, "shifts": [{"from": "the substrate's own line", "eV": {"r²SCAN": 2.08, "HSE06": 2.07, "PBEsol": 1.89}, "initial-state_part_in_r²SCAN_eV": 0.73, "final-state_part_in_r²SCAN_eV": 1.35}], "in_r²SCAN": {"bader_charge_without_and_with_the_hole_e": [-1.41, -0.92], "correction_for_the_hole's_images_already_included_eV": 2.53}}, {"line": "Hf 4f7/2", "atom": "Hf5", "which_is": "surface Hf bonded to 6 O, and to C of the species", "atoms_like_it_with_itself": 1, "bond_lengths_ang": {"O": [2.02, 2.07, 2.12, 2.16, 2.16, 2.26], "species C": [2.85]}, "height_over_the_clean_face's_outermost_heavy_atom_ang": -1.6, "binding_energy_eV": {"r²SCAN": 21.55, "HSE06": 21.57, "PBEsol": 21.17}, "shifts": [{"from": "the substrate's own line", "eV": {"r²SCAN": 0.23, "HSE06": 0.26, "PBEsol": 0.2}, "initial-state_part_in_r²SCAN_eV": 0.18, "final-state_part_in_r²SCAN_eV": 0.05}], "in_r²SCAN": {"bader_charge_without_and_with_the_hole_e": [2.64, 2.76], "correction_for_the_hole's_images_already_included_eV": 2.35}}, {"line": "O 1s", "atom": "O6", "which_is": "surface O bonded to 2 Hf, and to Al of the species", "atoms_like_it_with_itself": 1, "bond_lengths_ang": {"Hf": [2.04, 2.12], "species Al": [1.77]}, "height_over_the_clean_face's_outermost_heavy_atom_ang": -0.7, "binding_energy_eV": {"r²SCAN": 535.17, "HSE06": 535.15, "PBEsol": 535.28}, "shifts": [{"from": "the substrate's own line", "eV": {"r²SCAN": -0.03, "HSE06": -0.04, "PBEsol": -0.07}, "initial-state_part_in_r²SCAN_eV": -0.5, "final-state_part_in_r²SCAN_eV": 0.47}], "in_r²SCAN": {"bader_charge_without_and_with_the_hole_e": [-1.43, -0.85], "correction_for_the_hole's_images_already_included_eV": 2.43}}], "agreement_of_the_functionals": {"shifts_whose_sign_they_agree_on": 5, "shifts_whose_sign_they_disagree_on": 0, "other_shifts_within_0.1_eV_of_zero_in_one_or_more": 1, "their_mean_span": "0.08 eV, or 9% of the shifts' mean size"}, "clean_face's_top_atoms'_binding_energies_in_r²SCAN_eV": ["O bonded to H and Hf, 0.0 Å deep: 535.96", "Hf bonded to 7 O, 1.9 Å deep: 21.28", "Hf bonded to 7 O, 2.2 Å deep: 21.59", "O bonded to H and 2 Hf, 0.6 Å deep: 536.22", "O bonded to 3 Hf, 1.3 Å deep: 534.75", "O bonded to 3 Hf, 1.2 Å deep: 535.15", "Hf bonded to 6 O, 1.9 Å deep: 21.52", "O bonded to 4 Hf, 2.8 Å deep: 535.51", "O bonded to 3 Hf, 2.0 Å deep: 534.75", "O bonded to 3 Hf, 1.7 Å deep: 535.11", "O bonded to 3 Hf, 3.2 Å deep: 535.19"], "structure": {"about": "In Å, with z along the outward normal. The atoms with lines are numbered, and the rest of the species and the slab's nearest atoms follow.", "cell_ang": [[11.87, 0.0, 0.0], [-4.945, 11.033, 0.0], [0.0, 0.0, 24.0]], "atoms": ["Al1 0.00 0.00 0.00", "C2 -1.91 0.46 0.45", "C3 1.06 -0.78 1.44", "O4 0.99 1.43 -0.63", "Hf5 -2.00 -0.17 -2.33", "O6 -0.27 -0.99 -1.44", "H -1.95 0.01 1.45", "H -2.81 0.03 -0.02", "H -2.14 1.52 0.57", "H 1.17 -0.12 2.31", "H 0.60 -1.71 1.82", "H 2.07 -1.05 1.11", "H 1.86 1.46 -0.22", "O -1.04 -1.06 -3.88", "Hf 0.70 -1.95 -2.96", "O -0.75 1.45 -2.63", "O -3.81 -0.11 -3.52", "O -2.96 -2.08 -2.05", "Hf 1.23 1.99 -2.72", "O -3.11 1.75 -1.94", "O 3.26 1.63 -2.02", "O -0.52 -3.56 -2.50", "H -4.55 -2.32 -0.18", "O 1.69 0.04 -3.39", "O 2.52 -1.97 -1.91", "O 0.16 3.82 -2.46", "Hf -5.03 -1.70 -2.66", "Hf -1.87 3.27 -2.66", "O -5.33 -2.28 -0.74", "Hf -4.89 1.73 -2.96", "O -2.14 0.46 -5.87"]}, "run_times": ["the ground state of a slab in VASP, in PBEsol and then r²SCAN and then HSE06, with its answer to a field (134 atoms): 2,731 s on 16 vCPUs (Intel Xeon).", "a core hole of a slab in VASP, in PBEsol and then r²SCAN and then HSE06, 6 runs (134 atoms): 1,784 to 2,696 s each on 16 vCPUs (AMD EPYC, Intel Xeon)."]}